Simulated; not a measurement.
{"formula": "CsMoO(P2O7)", "space_group": "P2_1/c", "property": "a calculation that gave no result", "of": {"calculation": "magnetocrystalline anisotropy", "settings": {"functional": "r2SCAN", "self-consistent": false}}, "method": {"name": "magnetocrystalline anisotropy, for the crystal as relaxed in r²SCAN+U (U = 2.7 eV on Mo)", "program": "dft"}, "notes": ["The remaining notes are on the crystal's structure and ground state.", "The gap in r²SCAN+U may be too narrow, but a U on Mo or W can also open a gap in a crystal that is really a metal.", "r²SCAN+U can choose the wrong magnetic order, or give one to a crystal that really has none.", "A U can give moments to a compound with one d electron that really has none, as it does the metal SrVO₃, and VO₂, whose ions really pair."], "structure": {"cell": {"a": 5.16, "b": 11.869, "c": 12.99, "beta": 111.51}, "sites": [["Cs", "4e", 0.2193, 0.1557, 0.4497], ["Mo", "4e", 0.4507, 0.5492, 0.6895], ["P", "4e", 0.0418, 0.6719, 0.8069], ["P", "4e", 0.1388, 0.6006, 0.4165], ["O", "4e", 0.1296, 0.6975, 0.33], ["O", "4e", 0.1483, 0.6046, 0.91], ["O", "4e", 0.161, 0.0684, 0.1014], ["O", "4e", 0.1617, 0.6435, 0.7184], ["O", "4e", 0.279, 0.1783, 0.7486], ["O", "4e", 0.2876, 0.5065, 0.3817], ["O", "4e", 0.2894, 0.6444, 0.5322], ["O", "4e", 0.4453, 0.5278, 0.1944]], "relaxed_in": "r²SCAN+U (U = 2.7 eV on Mo)", "starting_structure": "a measured one from the Crystallography Open Database"}, "ground_state": {"method": "r²SCAN+U", "program": "dft", "energy_above_hull_meV_per_atom": 0, "magnetic_order": "antiferromagnetic"}, "notes_on_the_results": {"notes": ["The anisotropy is not settled, since second variation couldn't be solved, and self-consistent runs alone aren't made for an order of so low a symmetry. The finest k-mesh has 6 points, with a smearing of 0.05 eV."]}, "run_times": {"this_calculation": ["r²SCAN single point with force-theorem magnetic anisotropy, stopped by an error (96 atoms, 6 k-points, spin-polarised): 5.6 min on 16 vCPUs (AMD EPYC).", "r²SCAN single point (96 atoms, 6 k-points, spin-polarised): 71 s on 16 vCPUs (AMD EPYC).", "pymatgen, Ewald sums of magnetic dipoles: 2 s on 4 vCPUs (Intel Xeon).", "Together these used 1.8 vCPU-hours."]}}